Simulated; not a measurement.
{"formula": "YbCu4Cd", "space_group": "F-43m", "property": "plasma frequency and Fermi velocity", "method": {"name": "r²SCAN", "program": "The DFT code and BoltzTraP2 26.3.1", "known_error": "In our tests on 28 metals, its plasma frequencies missed the measured ones by 13% in the median and were mostly too high, most of all in the magnets Fe and FeSn, at 1.7 and 2.6 times the measured."}, "notes": ["BoltzTraP2 interpolated the bands from 511 irreducible k-points. The sums over the Fermi surface are at 300 K, without spin–orbit coupling. The plasma frequency is Drude's, unscreened. All electrons are taken to have one mean free path λ, which isn't calculated. Correlations that make electrons heavier are left out.", "The remaining notes are on the crystal's structure and ground state.", "r²SCAN binds trivalent Yb too weakly, by about 0.6 eV for each Yb atom beyond its usual error, and divalent YbCl₂ by 0.4, in our tests against measurement. It also puts Yb's filled 4f levels too high, which narrows the gap of a compound of divalent Yb or closes it."], "caution": "The crystal's structure or ground state is in some doubt; see the notes after the results.", "structure": {"cell": {"a": 7.13}, "sites": [["Yb", "4a", 0, 0, 0], ["Cu", "16e", 0.6242, 0.6242, 0.6242], ["Cd", "4c", 0.25, 0.25, 0.25]], "relaxed_in": "r²SCAN", "starting_structure": "a measured one from the Crystallography Open Database"}, "values": {"plasma_frequency_eV": 4.25, "rms_fermi_velocity_1e5_m_per_s": 3.77, "resistivity_times_mean_free_path_1e-16_ohm_m2": 11.5}, "ground_state": {"method": "r²SCAN", "program": "dft", "energy_above_hull_meV_per_atom": 0, "magnetic_order": "none"}, "notes_on_the_results": {"notes": ["On their own k-mesh, these sums have 0.74 states per eV and atom at the Fermi level.", "The remaining notes are on the crystal's structure and ground state.", "Spin–orbit coupling takes the ground state's density of states at the Fermi level from 0.72 to 0.89 per eV per atom. So large a change may come from a sharp peak, and is then unreliable."]}, "run_times": {"this_property": ["r²SCAN single point with band energies, 6 runs (6 atoms, 8×8×8 k-mesh): from 16 s (bands at 35 k-points) to 47 s (bands at 320 k-points) on 4 vCPUs (AMD EPYC), summing to 3.3 min.", "r²SCAN single point with band energies (6 atoms, 8×8×8 k-mesh, bands at 511 k-points): 25 s on 16 vCPUs (AMD EPYC).", "BoltzTraP2, band interpolation and Boltzmann transport, 4 runs (6 atoms, 10 bands): from 17 s (195 irreducible k-points) to 24 s (511 irreducible k-points) on 4 vCPUs (AMD EPYC), summing to 82 s.", "Together these used 25 vCPU-minutes."]}}